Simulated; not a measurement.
{"layers_of": "OH", "formula": "HO", "series": "Only the coverage changes.", "face": "NiSi(111)", "about": "Part of a network of reactions for the thermal atomic layer deposition of NiSi on itself. The slab was cut from the crystal at rev-vdW-DF2's lattice (a = 5.156, b = 3.364, c = 5.600 Å), and is 8.2 Å thick, with its lowest 57% of atoms held and Ni and Si outermost. In rev-vdW-DF2 it had the lowest surface energy, by only 1 to 3%, of 39 endings of 9 low-index faces that aren't polar, each in its smallest cell, at chemical potentials midway between those of the film's equilibria with its two neighbouring solids. In rev-vdW-DF2's tests of this slab with Cl, CO and an adatom, a finer k-mesh than the energies' moved an energy of adsorption by up to 0.01 eV (0.8%), a wider cell (where the site was the same) by 0.009 eV (0.7%), and more held layers by 0.03 eV (2.3%), where the percentages are of those energies' mean size.", "method": "Plane-wave PAW DFT in our DFT code. rev-vdW-DF2 made the structures and vibrations, from starts that learned potentials proposed, and r²SCAN+rVV10, optB88-vdW and RPBE are single points on those structures. optB88-vdW is close kin to rev-vdW-DF2, so their agreement shows little. RPBE has no dispersion, so it binds large fragments too weakly, to the slab and to each other. A star marks what is adsorbed. Energies are electronic, with no zero-point energy unless they say so. PET-MAD ran with D3 dispersion. The slab is Ni42Si48, with its lowest 51 atoms held, in a cell of 1.16 nm² by 25 Å, with a dipole correction. Its k-mesh is 2×2 shifted for structures and 3×3 shifted for energies, which are extrapolated from a Gaussian smearing of 0.2 eV. Each energy had a search for lower electronic states. rev-vdW-DF2's also tested for a magnet, and the other methods have spin only where it found one. Each layer is the lowest that was found with every copy whole and touching the slab, and with no atom of the slab over about 1.8 Å from its site. It has to repeat with the cell, so an order that doesn't fit is missed. Copies may not come within bonding distance, of about 1.25 single bonds, except by metal, Si or B atoms, or as bare P. Nothing here tests a layer against breaking up, or against a compound of the film.", "known_errors": ["Against 9 binding energies of H, O and small molecules on Ru, Rh and Ir, derived from measurements, the mean absolute error was 0.33 eV (29% of the mean size) in rev-vdW-DF2, 0.49 (43%) in r²SCAN+rVV10, 0.33 (29%) in optB88-vdW and 0.29 (25%) in RPBE. In rev-vdW-DF2, all of them were too strong. RPBE's error is mostly that of NH₃ and two alkanes, which it binds too weakly or not at all. In rev-vdW-DF2, 7 differences between them of over 0.2 eV (0.61 on average) were 25% off, and 100% had the right sign. So rev-vdW-DF2 missed our pass mark (0.2 eV and 25%, with differences under 50% off and 85% right in sign). Trends between faces are barely tested. No measured case had a halogen, a precursor or a large ligand, or was on Mo or a compound.", "Against the 7 densest layers seen in vacuum on Ru and Rh, the mean absolute error was 0.10 of a layer (17% of the mean size) in rev-vdW-DF2, 0.14 (23%) in r²SCAN+rVV10, 0.10 (17%) in optB88-vdW and 0.08 (14%) in RPBE. Ours end where one more molecule binds by under 30 kT, partly at assumed temperatures, and Cl's and Br's were 56% and 31% too dense in rev-vdW-DF2, though slow sticking may limit the measured ones. Against 2 measured falls of binding with coverage on Ru, the mean absolute error was 0.18 eV (41% of the mean size) in rev-vdW-DF2, 0.15 (34%) in r²SCAN+rVV10, 0.18 (40%) in optB88-vdW and 0.07 (16%) in RPBE. So rev-vdW-DF2 met our pass mark (20% in the layers, and 0.2 eV and 50% in the falls). No measured case was of a large ligand, or on Mo or a compound.", "For 42 random fragments and faces, a search twice as long from another seed differed by 0.010 eV a copy on average over 216 counts (4% of their mean change with coverage), and 0.24 at worst, where no atom of the slab had moved by over 0.8 Å. Where one had, it was 0.037 eV a copy on average over 69 counts (11% of their mean change with coverage), and 0.23 at worst.", "In 54 random cases with no spin in the narrower cells, VASP's r²SCAN+rVV10 gave the changes in a copy's mean energy with coverage within 0.011 eV of this program's on average (2.4% of their mean size), and 0.05 eV at worst."], "search": "At each count the learned potential PET-MAD began 64 to 96 relaxations, of ordered and random arrangements and of changes to the lowest. Another learned potential also ranked the lowest, with short anneals. DFT relaxed up to 4 of each count, and a lower one may exist.", "reaction": "H2O(g) → OH* + 0.5 H2(g)", "how_to_read": "A further copy's energy is the mean for those added since the row before. Structures have z from the clean slab's highest atom. Distances between copies leave out H. Only the last listed copy vibrates, with everything else still, and it needn't be a typical one.", "clean_face_in_rev-vdW-DF2": {"sides_Å": [[12.21, 0.0], [-3.64, 9.48]], "repeats_of_its_smallest_cell": 3, "work_function_eV": 4.92, "highest_atoms_Å": "Ni -0.80 9.46 -1.69; Ni 4.48 6.30 -1.69; Ni 9.76 3.14 -1.69; Ni 3.29 2.61 -1.37; Ni 4.93 8.94 -1.37; Ni -2.00 5.78 -1.37; Si 1.27 3.45 -0.60; Si 6.56 0.29 -0.60; Si 8.20 6.61 -0.60; Ni 5.72 2.53 -0.51; Ni 7.36 8.85 -0.51; Ni 0.44 5.69 -0.52; Si 0.93 0.04 -0.30; Si 2.57 6.36 -0.30; Si 7.86 3.20 -0.30; Si 4.21 4.40 -0.20; Si 9.50 1.24 -0.20; Si -1.07 7.57 -0.20; Ni 1.14 8.19 -0.25; Ni 6.43 5.03 -0.25; Ni -0.50 1.86 -0.25; Si 4.20 0.91 0.00; Si 5.84 7.23 0.00; Si -1.08 4.07 0.00"}, "layers": [{"copies": 1, "per_nm²": 0.9, "each_further_copy_eV": {"rev-vdW-DF2": -1.39, "r²SCAN+rVV10": -1.57, "optB88-vdW": -1.45, "RPBE": -1.09, "range": "0.48 eV, 35% of their mean size (0.18 eV without RPBE)", "signs": "agree"}, "in_rev-vdW-DF2": {"copies_by_their_bonds": {"O to 1 Si": 1}, "bonds_to_the_slab_Å": {"O–Si": "1.66"}, "mean_bader_charge_e": -0.81, "work_function_eV": 4.82, "largest_move_of_a_slab_atom_Å": 0.09, "the_last_copy's_wavenumbers_cm-1": "114 146 157 641 771 3694", "structure_Å": "O -1.58 4.26 1.65; H -1.57 3.44 2.18"}}, {"copies": 4, "per_nm²": 3.5, "each_further_copy_eV": {"rev-vdW-DF2": -1.33, "r²SCAN+rVV10": -1.5, "optB88-vdW": -1.39, "RPBE": -0.99, "range": "0.51 eV, 39% of their mean size (0.17 eV without RPBE)", "signs": "agree"}, "mean_of_all_copies_eV": {"rev-vdW-DF2": -1.34, "r²SCAN+rVV10": -1.52, "optB88-vdW": -1.41, "RPBE": -1.01}, "in_rev-vdW-DF2": {"copies_by_their_bonds": {"O to 1 Si": 4}, "bonds_to_the_slab_Å": {"O–Si": "1.66 to 1.69"}, "to_the_nearest_other_copy_Å": "3.06 to 5.53", "mean_bader_charge_e": -0.81, "work_function_eV": 4.62, "largest_move_of_a_slab_atom_Å": 0.32, "the_last_copy's_wavenumbers_cm-1": "144 154 162 616 805 3692", "structure_Å": "O 5.38 7.41 1.64; H 5.33 6.58 2.15; O 3.79 0.84 1.68; H 3.29 0.04 1.95; O -1.31 7.65 1.45; H -1.48 6.82 1.94; O -1.58 4.51 1.66; H -1.57 3.76 2.27"}}, {"copies": 6, "per_nm²": 5.2, "each_further_copy_eV": {"rev-vdW-DF2": -1.13, "r²SCAN+rVV10": -1.28, "optB88-vdW": -1.21, "RPBE": -0.74, "range": "0.54 eV, 50% of their mean size (0.15 eV without RPBE)", "signs": "agree"}, "mean_of_all_copies_eV": {"rev-vdW-DF2": -1.27, "r²SCAN+rVV10": -1.44, "optB88-vdW": -1.34, "RPBE": -0.92}, "in_rev-vdW-DF2": {"copies_by_their_bonds": {"O to 1 Si": 6}, "bonds_to_the_slab_Å": {"O–Si": "1.67 to 1.68"}, "to_the_nearest_other_copy_Å": "3.28 to 3.29", "mean_bader_charge_e": -0.81, "work_function_eV": 4.61, "largest_move_of_a_slab_atom_Å": 0.29, "the_last_copy's_wavenumbers_cm-1": "139 144 361 615 880 3594", "structure_Å": "O 5.41 7.51 1.68; H 4.94 6.75 2.07; O 3.77 1.19 1.68; H 3.30 0.42 2.07; O -1.43 7.63 1.50; H -1.65 6.80 1.97; O 10.69 4.35 1.68; H 10.22 3.59 2.07; O 3.85 4.47 1.50; H 3.63 3.64 1.97; O 9.13 1.30 1.50; H 8.92 0.47 1.97"}}, {"copies": 8, "per_nm²": 6.9, "each_further_copy_eV": {"rev-vdW-DF2": -1.03, "r²SCAN+rVV10": -1.13, "optB88-vdW": -1.11, "RPBE": -0.56, "range": "0.57 eV, 60% of their mean size (0.10 eV without RPBE)", "signs": "agree"}, "mean_of_all_copies_eV": {"rev-vdW-DF2": -1.21, "r²SCAN+rVV10": -1.36, "optB88-vdW": -1.28, "RPBE": -0.83}, "in_rev-vdW-DF2": {"copies_by_their_bonds": {"O to 1 Si": 8}, "bonds_to_the_slab_Å": {"O–Si": "1.66 to 1.69"}, "to_the_nearest_other_copy_Å": "2.62 to 3.11", "mean_bader_charge_e": -0.8, "work_function_eV": 4.97, "largest_move_of_a_slab_atom_Å": 0.39, "the_last_copy's_wavenumbers_cm-1": "235 250 600 718 1036 3241", "structure_Å": "O 5.50 7.63 1.64; H 4.59 7.28 1.85; O 3.81 1.17 1.63; H 3.33 0.42 2.03; O -1.39 7.61 1.45; H -1.48 6.75 1.92; O 10.80 4.50 1.67; H 9.88 4.18 1.89; O 3.85 4.13 1.50; H 3.69 3.23 1.86; O 9.16 0.99 1.47; H 9.08 0.06 1.81; O 8.28 3.46 1.58; H 8.49 2.53 1.87; O 3.00 6.61 1.58; H 3.19 5.68 1.88"}}, {"copies": 10, "per_nm²": 8.6, "each_further_copy_eV": {"rev-vdW-DF2": -0.79, "r²SCAN+rVV10": -0.88, "optB88-vdW": -0.88, "RPBE": -0.31, "range": "0.57 eV, 80% of their mean size (0.09 eV without RPBE)", "signs": "agree"}, "mean_of_all_copies_eV": {"rev-vdW-DF2": -1.13, "r²SCAN+rVV10": -1.26, "optB88-vdW": -1.2, "RPBE": -0.73}, "in_rev-vdW-DF2": {"copies_by_their_bonds": {"O to 1 Si": 10}, "bonds_to_the_slab_Å": {"O–Si": "1.65 to 1.73"}, "to_the_nearest_other_copy_Å": "2.56 to 2.78", "mean_bader_charge_e": -0.79, "work_function_eV": 5.24, "largest_move_of_a_slab_atom_Å": 0.5, "the_last_copy's_wavenumbers_cm-1": "152 202 607 673 932 3411", "structure_Å": "O 3.89 4.14 1.44; H 3.80 3.22 1.80; O 8.34 3.55 1.52; H 8.65 2.63 1.80; O -2.28 9.77 1.54; H -2.07 8.84 1.83; O -1.35 7.32 1.43; H -1.41 6.40 1.79; O 10.84 4.49 1.61; H 9.90 4.21 1.82; O 3.84 1.31 1.62; H 2.92 0.97 1.81; O 9.24 1.11 1.50; H 8.43 0.56 1.76; O 3.00 6.61 1.53; H 3.17 5.68 1.82; O 6.92 0.02 1.58; H 6.70 -0.85 1.95; O 5.68 7.33 1.64; H 4.76 7.05 1.89"}}, {"copies": 12, "per_nm²": 10.4, "each_further_copy_eV": {"rev-vdW-DF2": -0.54, "r²SCAN+rVV10": -0.61, "optB88-vdW": -0.65, "RPBE": -0.05, "range": "0.60 eV, 130% of their mean size (0.11 eV without RPBE)", "signs": "agree"}, "mean_of_all_copies_eV": {"rev-vdW-DF2": -1.03, "r²SCAN+rVV10": -1.15, "optB88-vdW": -1.11, "RPBE": -0.62}, "in_rev-vdW-DF2": {"copies_by_their_bonds": {"O to 1 Si": 12}, "bonds_to_the_slab_Å": {"O–Si": "1.64 to 1.75"}, "to_the_nearest_other_copy_Å": "2.54 to 2.78", "mean_bader_charge_e": -0.79, "work_function_eV": 5.28, "largest_move_of_a_slab_atom_Å": 0.45, "the_last_copy's_wavenumbers_cm-1": "245 317 636 900 1162 2728", "structure_Å": "O 3.07 6.67 1.49; H 3.35 5.75 1.77; O 1.67 3.12 1.49; H 1.61 2.17 1.79; O 4.00 0.96 1.61; H 4.85 0.90 2.10; O 5.75 7.29 1.60; H 4.84 7.07 1.88; O 6.86 0.01 1.54; H 6.75 -0.92 1.86; O 8.28 3.43 1.51; H 8.66 2.53 1.76; O -2.35 9.89 1.47; H -1.73 9.19 1.80; O 8.60 6.40 1.50; H 7.81 6.64 2.04; O 10.86 4.25 1.63; H 9.90 4.16 1.85; O -1.24 7.47 1.46; H -2.07 7.00 1.76; O 9.26 1.02 1.48; H 8.43 0.51 1.73; O 3.95 4.23 1.45; H 3.12 3.69 1.68"}}, {"copies": 14, "per_nm²": 12.1, "mean_of_all_copies_eV": {"rev-vdW-DF2": -0.99, "r²SCAN+rVV10": -1.11, "optB88-vdW": -1.07, "RPBE": -0.57}, "in_rev-vdW-DF2": {"copies_by_their_bonds": {"O to 1 Si": 12, "O to 2 Si": 1, "O to 1 Ni and 1 Si": 1}, "bonds_to_the_slab_Å": {"O–Ni": "2.07", "O–Si": "1.62 to 1.79"}, "to_the_nearest_other_copy_Å": "2.54 to 2.82", "mean_bader_charge_e": -0.8, "work_function_eV": 5.0, "largest_move_of_a_slab_atom_Å": 1.74, "the_last_copy_is_bonded": "O to 1 Si", "the_last_copy's_wavenumbers_cm-1": "245 290 597 678 1117 3187", "structure_Å": "O 5.93 4.74 1.86; H 6.79 4.31 2.10; O -1.12 4.12 1.59; H -2.00 3.81 1.91; O 8.81 6.47 1.41; H 8.89 5.56 1.76; O 6.98 0.19 1.55; H 6.11 0.19 2.01; O 5.24 7.40 1.58; H 5.52 6.61 2.08; O -0.80 7.40 1.27; H -1.73 7.15 1.53; O 4.19 2.84 2.46; H 3.99 1.88 2.32; O 1.50 4.81 2.49; H 0.56 4.51 2.48; O 3.61 4.86 0.85; H 3.96 5.30 -0.02; O 0.50 9.87 1.51; H -0.14 9.14 1.70; O 1.35 0.20 1.46; H 0.55 0.35 2.00; O 2.40 7.11 1.36; H 3.34 7.34 1.59; O 8.34 3.51 1.47; H 8.66 2.60 1.74; O 9.38 1.11 1.57; H 8.59 0.58 1.89"}}, {"copies": 15, "per_nm²": 13.0, "mean_of_all_copies_eV": {"rev-vdW-DF2": -0.83, "r²SCAN+rVV10": -0.95, "optB88-vdW": -0.9, "RPBE": -0.37}, "in_rev-vdW-DF2": {"copies_by_their_bonds": {"O to 1 Si": 11, "O to 1 Ni and 1 Si": 3, "O to 2 Si": 1}, "bonds_to_the_slab_Å": {"O–Ni": "1.95 to 2.03", "O–Si": "1.67 to 1.82"}, "to_the_nearest_other_copy_Å": "2.40 to 2.75", "mean_bader_charge_e": -0.79, "work_function_eV": 4.71, "largest_move_of_a_slab_atom_Å": 1.28, "the_last_copy_is_bonded": "O to 1 Si", "the_last_copy's_wavenumbers_cm-1": "205 330 646 805 1144 3180", "structure_Å": "O 1.26 2.78 1.75; H 2.15 2.80 2.18; O 4.16 4.71 1.25; H 3.64 5.58 1.31; O 0.63 9.55 1.47; H 1.40 9.49 2.10; O 7.64 4.05 1.05; H 8.25 4.79 1.42; O -2.35 9.52 1.55; H -2.48 10.40 1.99; O 6.94 -0.01 1.78; H 7.83 0.08 2.21; O -1.08 7.35 1.56; H -1.44 8.25 1.80; O 2.91 6.91 1.10; H 3.11 7.71 1.65; O 0.62 5.97 0.48; H 1.33 6.32 1.07; O -1.34 3.89 1.42; H -0.54 3.70 1.95; O 5.79 6.89 1.58; H 5.57 5.99 1.88; O 9.05 2.00 1.16; H 9.75 2.68 1.49; O 6.06 9.41 2.17; H 6.22 8.43 2.26; O 8.74 6.24 1.47; H 9.68 6.44 1.76; O 3.94 2.40 2.25; H 4.08 3.38 2.15"}}, {"copies": 16, "per_nm²": 13.8, "mean_of_all_copies_eV": {"rev-vdW-DF2": -0.9, "r²SCAN+rVV10": -1.03, "optB88-vdW": -0.99, "RPBE": -0.45}, "in_rev-vdW-DF2": {"copies_by_their_bonds": {"O to 1 Si": 12, "O to 1 Ni and 1 Si": 3, "O to 2 Si": 1}, "bonds_to_the_slab_Å": {"O–Ni": "2.06 to 2.20", "O–Si": "1.65 to 1.80"}, "to_the_nearest_other_copy_Å": "2.49 to 2.74", "mean_bader_charge_e": -0.8, "work_function_eV": 4.66, "largest_move_of_a_slab_atom_Å": 1.73, "the_last_copy_is_bonded": "O to 1 Si", "the_last_copy's_wavenumbers_cm-1": "213 351 475 522 947 3629", "structure_Å": "O 5.95 4.83 1.83; H 6.83 4.42 2.05; O -0.71 2.85 1.32; H -1.41 2.37 1.82; O 8.49 6.61 1.47; H 9.13 5.94 1.82; O 7.02 0.25 1.56; H 6.15 0.36 2.00; O 5.22 7.46 1.56; H 5.55 6.69 2.08; O -0.83 7.68 1.32; H -1.04 6.80 1.75; O 4.17 3.01 2.50; H 4.03 2.03 2.38; O 1.70 4.88 2.60; H 2.28 4.13 2.84; O 3.64 4.97 0.79; H 3.99 5.42 -0.08; O 0.55 10.00 1.51; H 0.15 9.13 1.75; O 1.27 0.38 1.34; H 1.74 -0.41 1.71; O 2.35 7.18 1.37; H 3.27 7.45 1.65; O 8.24 3.52 1.48; H 8.63 2.67 1.80; O 9.43 1.14 1.54; H 8.67 0.61 1.90; O 2.30 2.75 0.46; H 2.04 1.92 0.96; O 10.73 5.17 1.83; H 11.17 4.74 2.59"}}, {"copies": 17, "per_nm²": 14.7, "mean_of_all_copies_eV": {"rev-vdW-DF2": -0.86, "r²SCAN+rVV10": -1.0, "optB88-vdW": -0.95, "RPBE": -0.4}, "in_rev-vdW-DF2": {"copies_by_their_bonds": {"O to 1 Si": 13, "O to 1 Ni and 1 Si": 3, "O to 2 Si": 1}, "bonds_to_the_slab_Å": {"O–Ni": "2.07 to 2.14", "O–Si": "1.67 to 1.78"}, "to_the_nearest_other_copy_Å": "2.49 to 2.74", "mean_bader_charge_e": -0.8, "work_function_eV": 4.46, "largest_move_of_a_slab_atom_Å": 1.68, "the_last_copy_is_bonded": "O to 1 Si", "the_last_copy's_wavenumbers_cm-1": "238 324 551 621 1004 3349", "structure_Å": "O 6.00 4.83 1.87; H 6.87 4.39 2.08; O 10.09 4.64 0.25; H 9.46 5.21 0.85; O 9.51 1.09 1.65; H 8.76 0.56 2.02; O 7.00 0.34 1.62; H 6.12 0.25 2.02; O -0.56 2.82 1.52; H -1.34 2.48 2.02; O 8.74 6.50 1.22; H 9.49 7.12 1.44; O -0.70 5.20 2.45; H -0.76 6.18 2.32; O 4.15 2.98 2.46; H 3.37 3.47 2.80; O 4.12 0.47 1.51; H 4.01 1.34 2.00; O 5.24 7.45 1.59; H 5.55 6.64 2.07; O 2.48 7.26 1.41; H 3.42 7.50 1.65; O 3.72 5.01 0.78; H 4.07 5.42 -0.13; O 1.32 0.46 1.35; H 0.52 0.69 1.87; O 2.31 2.82 0.41; H 2.06 2.00 0.93; O 2.03 4.89 2.62; H 1.11 4.92 2.99; O -0.89 7.62 1.30; H -0.67 8.52 1.66; O 8.12 3.38 1.55; H 8.56 2.59 1.93"}}], "denser_layers": "With 18 copies PET-MAD's relaxations left no such layer: two copies came within bonding distance (20 starts); one of the slab's atoms left its site (11 starts); a copy broke up (1 start). DFT didn't try that count. So the last row is where the search ended, and a real layer may saturate before or after it.", "unevenness": "In rev-vdW-DF2 these counts lie above patches of a thinner and a denser layer: 15 (1.73 eV a cell). Either the copies gather into islands, or the denser layer rebuilds the face, or the cell or the search missed a lower arrangement.", "whether_the_methods_agree_on_further_copies": {"margin_eV": 0.05, "on_each_member's_sign": {"agree": 6, "disagree": 0}, "on_each_pair's_order": {"agree": 15, "disagree": 0}}, "doubts": ["Some of these results are doubtful; see the notes after them."], "notes_on_the_results": {"doubts": ["With 14, 15, 16, 17 in the cell, atoms of the slab move by up to 1.7 Å, which the listed structures don't show. So those energies include a lifting of atoms or a rebuilding of the face, which wasn't searched for itself. They can lie several eV a cell above the lowest, so no further copy's energy is listed between such a row and the next."]}, "run_times": ["a search for a fragment's layers with the learned potential PET-MAD (130 atoms): 4,267 s on 16 vCPUs (AMD EPYC).", "anneals by molecular dynamics, and relaxations with a learned potential, and not DFT, 10 runs (92 to 124 atoms): 105 to 142 s each on one shared H100.", "relaxations with a learned potential, and not DFT, 10 runs (92 to 124 atoms): 1 to 11 s each on one shared H100.", "rev-vdW-DF2 relaxation of a slab in our DFT code, 38 runs (90 to 124 atoms): 40 to 319 s each on 16 vCPUs (AMD EPYC).", "rev-vdW-DF2 single point on a slab in our DFT code, with a search for lower electronic states, 12 runs (90 to 124 atoms): 27 to 438 s each on 16 vCPUs (AMD EPYC).", "r²SCAN+rVV10 single point on a slab in our DFT code, with a search for lower electronic states, 11 runs (90 to 124 atoms): 126 to 236 s each on 16 vCPUs (AMD EPYC).", "optB88-vdW single point on a slab in our DFT code, with a search for lower electronic states, 11 runs (90 to 124 atoms): 44 to 89 s each on 16 vCPUs (AMD EPYC).", "RPBE single point on a slab in our DFT code, with a search for lower electronic states, 11 runs (90 to 124 atoms): 29 to 66 s each on 16 vCPUs (AMD EPYC).", "rev-vdW-DF2 force constants of an adsorbate by finite differences in our DFT code, 10 runs (92 to 124 atoms): 212 to 307 s each on 16 vCPUs (AMD EPYC)."]}